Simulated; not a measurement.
{"formula": "Mn2PdAu2", "space_group": "C2/m", "property": "Mössbauer parameters", "of": {"nucleus": "197Au"}, "method": {"name": "r²SCAN", "program": "dft", "known_error": "Those of linear gold(I) were 11 to 38% too small, and those of square-planar gold(III) up to 1.9 mm/s off, most of all where the measured one is near zero. These runs use the DFT code's usual PAW data, as the ground state did."}, "notes": ["The hyperfine field rests on the calculated magnetic order, leaves out its orbital and dipolar parts, which can be as large, and isn't given as a value. It has hardly been tested at this nucleus, and may be several times off.", "Spin–orbit coupling is left out, which can move the gradients at and beside Au. In our tests it moved some heavy elements' by next to nothing, and Bi's in Bi₂Se₃ by over half.", "The gradients are those of the magnetic state, whose order, uneven filling of the orbitals or slight distortion can give a site a gradient or an asymmetry that the structure's symmetry forbids.", "The line was fitted to shifts from −1.47 to +2.45 mm/s, so one outside that range may be further off.", "The remaining notes are on the crystal's structure and ground state.", "r²SCAN can give a metal moments that are too large, or that the real one lacks, and can choose the wrong order.", "r²SCAN's large moments on Mn made several metals' volumes over 5% too large in our tests."], "caution": "The crystal's structure or ground state is in some doubt; see the notes after the results.", "values": {"sites": {"Au": {"isomer_shift_mm_per_s": null, "quadrupole_splitting_mm_per_s": -1.08, "Vzz_1e21_V_per_m2": -10.2, "asymmetry": 0.07, "Vzz_axis": "at 89° to its shortest bond (to Mn)", "contact_hyperfine_field_T": null}}}, "structure": {"cell": {"a": 8.706, "b": 3.939, "c": 6.174, "beta": 131.26}, "sites": [["Mn", "4i", 0.4054, 0, 0.1982], ["Pd", "2a", 0, 0, 0], ["Au", "4i", 0.2035, 0, 0.6167]], "relaxed_in": "r²SCAN", "starting_structure": "a calculated one from the Alexandria database"}, "ground_state": {"method": "r²SCAN", "program": "dft", "energy_above_hull_meV_per_atom": 26, "magnetic_order": "antiferromagnetic"}, "notes_on_the_results": {"notes": ["The parameters are for atoms at rest. Velocities are for the γ ray of 77.3 keV. The splitting has the sign of eQVzz, for the ground level's tabulated quadrupole moment Q of +547 mb (Stone, IAEA, INDC(NDS)-0833, 2021).", "At Au the isomer shift comes out as +2.55 mm/s.", "At Au the calculation gives a contact hyperfine field of size 3.5 T.", "By Löwdin's projections in the DFT code, Au's d orbitals hold 9.70 electrons, and dxy + dx²−y² − (dxz + dyz)/2 − dz² is −0.01, with z along the axis of Vzz. These counts move charge from anions to cations, so they compare only between sites with like neighbours, and to about 0.03 electron. A positive imbalance makes Vzz more positive, but uneven p orbitals, which aren't counted, often outweigh it.", "The isomer shift is against a source in Pt, from the density at the nucleus by a straight line that is fitted to the measured shifts of 12 sites. It misses those by nearly a fifth of their range, so the shift isn't given as a value.", "The remaining notes are on the crystal's structure and ground state.", "The crystal's relaxation moved far from the starting structure.", "The crystal's relaxation began in space group P-1 with 10 atoms in the primitive cell, and ended within 0.03 Å of the higher symmetry of space group C2/m."]}, "run_times": {"this_property": ["r²SCAN single point with electric field gradients (10 atoms, 2,688 k-points, spin-polarised): 2.0 min on 60 vCPUs (Intel Xeon).", "r²SCAN single point with electric field gradients on a coarser k-mesh as a check (10 atoms, 1,344 k-points, spin-polarised): 2.6 min on 16 vCPUs (Intel Xeon).", "r²SCAN single point (10 atoms, 594 k-points, spin-polarised): 1.8 min on 16 vCPUs (Intel Xeon).", "Together these used 3.1 vCPU-hours."]}}